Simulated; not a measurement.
{"formula": "Pt3In2", "space_group": "P6_3/mmc", "property": "surface energy and work function", "of": {"face": "(1 0 -1 0)", "termination": "half a plane of In, with 4 Pt at 0.80 Å beneath it as cut"}, "method": {"name": "r²SCAN on a slab", "program": "dft", "known_error": "In our r²SCAN tests, work functions were 0.2 eV too low on average and up to 0.7 (37 faces of 16 crystals), and five elements' mean surface energies within 21% of measurement; compounds' are untested."}, "notes": ["The surface stress is rough: in our test on one face of a metal, it went from 0.8 to 1.9 N/m with the mesh and the thickness.", "The cut leaves half of one plane on each side, and a face that ends in a whole plane can have very different values.", "The cut breaks 15.5 Pt–In (2.73 to 2.81 Å), 15.5 Pt–Pt (2.79 to 2.98 Å) and 2.6 In–In (3.24 Å) bonds per nm², for the two new faces together.", "The slab is bare and stoichiometric. A learned potential (PET-OMat) chose its cut and starting positions, from which r²SCAN relaxed it. A reconstruction may have been missed, and no other thickness was tried.", "The values leave out spin–orbit coupling."], "structure": {"cell": {"a": 5.612, "c": 13.825}, "sites": [["Pt", "12k", 0.1657, 0.3314, 0.0905], ["In", "2b", 0, 0, 0.25], ["In", "2c", "1/3", "2/3", 0.25], ["In", "4f", "1/3", "2/3", 0.5823]], "relaxed_in": "r²SCAN", "starting_structure": "a calculated one from the Materials Project", "slab": {"atoms": 60, "thickness_A": 14.6, "surface_cell": {"a": 5.61, "b": 13.82, "gamma": 90.0}}}, "values": {"surface_energy_J_per_m2": 1.38, "work_function_eV": 4.82, "tensile_surface_stress_averaged_over_directions_N_per_m": 0.5, "outer_atoms_move_out_from_slab_middle_A": {"In": -0.09}}, "ground_state": {"method": "r²SCAN", "program": "dft", "energy_above_hull_meV_per_atom": 0, "magnetic_order": "none"}, "notes_on_the_results": {"notes": ["Another cut of this face gives 1.31 J/m²."]}, "run_times": {"this_property": ["The learned potential PET-OMat, first guess at the structure, which DFT may not use (20 atoms): 14 s on 4 vCPUs (AMD EPYC).", "The learned potential PET-OMat, screening and relaxations of candidate slabs, 4 runs: from 33 s (at most 112 atoms, 1 face) to 3.4 min (at most 112 atoms, 11 faces) on 16 vCPUs, summing to 5.5 min.", "r²SCAN relaxation in a fixed cell, 4 runs (cell with vacuum): from 12 s (20 atoms, 49 k-points, 4 steps) to 1.8 min (60 atoms, 21 k-points, 4 steps) on 16 vCPUs (AMD EPYC), summing to 4.5 min.", "r²SCAN single point, 7 runs: from 14 s (20 atoms, 500 k-points) to 2.1 min (60 atoms, 40 k-points, cell with vacuum) on 16 vCPUs (AMD EPYC), summing to 8.6 min.", "Together these used 5.0 vCPU-hours.", "These runs were for 4 cuts of its faces together."]}}